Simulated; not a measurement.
{"formula": "RaU2O7", "space_group": "I4_1/amd", "property": "spin–orbit splittings at the band edges", "method": {"name": "r²SCAN with spin–orbit coupling", "program": "dft", "known_error": "In our tests on 11 semiconductors with no atom heavier than tellurium, r²SCAN's split-off energies were typically 5% under the measured ones (in Carrier and Wei, arXiv:cond-mat/0403409), while its gaps are usually too narrow, and its spin splittings have had only one test against measurement (Sakano et al., arXiv:1205.3005)."}, "notes": ["The bands, and so the gap, were made self-consistent with spin–orbit coupling, with no atom moved.", "The crystal has an inversion, which with time reversal keeps every level twofold, so no band's spins are split.", "The remaining notes are on the crystal's structure and ground state.", "Nearly all the compounds of Ra from which the hull is built are copies of like elements' compounds, so a missing competing phase is likelier than usual.", "Where empty 5f levels set the gap, that in r²SCAN can be far narrower than a hybrid functional's, and we haven't tested it against measurement.", "With spin–orbit coupling a gap in r²SCAN is usually too narrow, so it needn't be nearer the real one than the gap without."], "structure": {"origin_choice": 2, "cell": {"a": 7.221, "c": 12.074}, "sites": [["Ra", "4a", 0, 0.75, 0.125], ["U", "8d", 0, 0, 0.5], ["O", "4b", 0, 0.25, 0.375], ["O", "8e", 0, 0.25, 0.155], ["O", "16f", 0.2414, 0, 0]], "relaxed_in": "r²SCAN", "starting_structure": "a guess, made by putting other elements into another crystal's structure, with its cell estimated from like compounds, by learned potentials and a fit to DFT's volumes"}, "values": {"r²SCAN_gap_without_the_coupling_eV": 2.4, "r²SCAN_gap_with_the_coupling_eV": 1.99, "valence_top_at": "Γ", "conduction_bottom_at": "Γ", "valence_spin_splitting_meV": 0, "valence_spin_splitting_coefficient_α_eV_Å": 0, "conduction_spin_splitting_meV": 0, "conduction_spin_splitting_coefficient_α_eV_Å": 0}, "ground_state": {"method": "r²SCAN", "program": "dft", "energy_above_hull_meV_per_atom": 0, "magnetic_order": "none"}, "notes_on_the_results": {"notes": ["Without the coupling, neither edge is a threefold level that lies clear of the other bands, so no split-off energy is given."]}, "run_times": {"this_property": ["r²SCAN+SOC single point with band energies (20 atoms, 32 k-points, with a search for the band edges over many further k-points): 2.4 min on 16 vCPUs (Intel Xeon)."]}}